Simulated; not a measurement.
{"subject": "Segregation of Sb in place of Si to the coincidence interface of B20 CoSi(001) with N-terminated TiN(111)", "series": ["Guests in place of Si at the coincidence interface of B20 CoSi(001) with N-terminated TiN(111), in which the guest changes", "Sb in place of Si at the interfaces of CoSi (B20), in which the other material or the faces that meet changes"], "method": "Plane-wave PAW r²SCAN, at a cutoff of 510 eV, with no spin–orbit coupling, zero-point energy or entropy. The periodic cell has 249 sites and one guest for every 1.15 nm² of the interface, 8.8 Å from its images. Its size is fixed, and its second interface, whose atoms are held, is 13.5 Å away across the CoSi. The learned potential PET-MAD proposed forms at the interface from 81 starts. r²SCAN relaxed 7 of those forms, mostly the likeliest to be lowest. The perfect crystal, in a cell of 128 sites, was searched likewise. Throughout, the perfect crystal included, the guest replaces one Si atom. It may prefer another sort of site, which isn't compared here. A guest beside a vacancy wasn't tried, and a large one may lie lower there. Nor was it tried on the sites of the TiN or inside that, where it may lie lower. Relaxations ran to 0.015 eV/Å, looser than the program's default, on 3 k-points with a Gaussian smearing of 0.25 eV. Each energy is a single point on 24 k-points, at a smearing of 0.15 eV, with a search for lower electronic states, extrapolated to no smearing. In those the program solves a few k-points and interpolates to the rest, which isn't its default, and the search's trials take a coarser mesh. The other cells' meshes are about as dense. The other methods are such single points on r²SCAN's lowest structures, scaled to their own volume of CoSi: PBEsol (480 eV, lengths × 1.0007) and RPBE (480 eV, lengths × 1.0174). Neighbours are an element's atoms up to 1.25 times as far as its nearest. A segregation energy is a form's energy less that of the guest's lowest form in the perfect crystal, so a negative one means that the interface binds it. Whether the guest would dissolve or precipitate isn't tested.", "known_errors": "In our tests on 6 cases at interfaces, twice the area moved the lowest segregation energy by 0.04 eV on average (8% of the mean size, and at most 0.11 eV), and the change in the work of separation by 0.07 eV on average (8% of the mean size, and at most 0.18 eV). Harder searches on other potentials found a form over 0.05 eV lower, in the bulk or at the interface, in none of 20 random cases, and on the faces in 4 of 20. None of those tests had a compound wire or SiO2. ", "lab_check": "Too few measurements could be compared to pass or fail our segregation energies at interfaces. Against the only one, a loosely measured enthalpy at Al's interface with Al₂O₃, r²SCAN bound the guest too weakly, by 57% of the measured size.", "clean_interface": {"method": "r²SCAN", "surface_cells_of_wire_and_partner": [6, 15], "angle_between_their_shortest_lattice_vectors_deg": 0.0, "wire_strain_percent": 0, "partner_principal_strains_percent": [1.5, -2.4], "wire_thickness_A": 13.5, "partner_thickness_A": 8.8, "wire_atoms_in_a_full_layer": 24, "wire_atoms_added_at_the_interface": 0, "wires_outer_layers": [{"atoms": 24, "spacing_from_the_partners_first_layer_A": 2.03}], "pairs_across_the_interface": {"Co-N": {"shortest_A": 1.83, "within_2.36_A": {"pairs_per_nm2": 7.8, "mean_A": 1.98}}, "Co-Ti": {"shortest_A": 2.67, "within_3.43_A": {"pairs_per_nm2": 9.5, "mean_A": 3.05}}, "Si-N": {"shortest_A": 1.73, "within_2.18_A": {"pairs_per_nm2": 6.9, "mean_A": 1.8}}, "Si-Ti": {"shortest_A": 2.82, "within_3.25_A": {"pairs_per_nm2": 9.5, "mean_A": 3.06}}}, "work_of_separation_J_m2": 1.67, "work_of_adhesion_against_a_perfect_face_J_m2": 1.67, "work_of_parting_one_layer_within_the_wire_J_m2": 3.31, "doubts": ["Some of these results are doubtful; see the notes after them."], "found_by": "learned potentials' searches over translations and the number of the wire's formula units, with the lowest forms relaxed in r²SCAN. The orientation and termination were chosen, and the interface was kept sharp.", "notes_on_the_results": {"doubts": ["It has an electronic state 0.53 eV a cell below the one in which it was relaxed."]}}, "doubts": ["Some of these results are doubtful; see the notes after them."], "in_the_perfect_crystal": [{"form": "in place of Si", "r²SCAN": {"site_without_the_guest": {"neighbours": "7 Co at a mean 2.35 Å and 6 Si at a mean 2.71 Å", "Voronoi_volume_A3": 10.6}, "guest_to_neighbours_A": {"Co": [2.4, 2.41, 2.41, 2.41, 2.47, 2.47, 2.47], "Si": [2.79, 2.79, 2.79, 2.79, 2.79, 2.79]}, "guest_Voronoi_volume_A3": 11.7, "largest_move_of_the_host_A": 0.11, "guest_Bader_charge_e": 0.37}}], "at_the_interface": [{"form": "in place of Si, 1.0 Å from the plane", "such_places_per_nm2": 0.87, "r²SCAN": {"site_without_the_guest": {"neighbours": "1 N at a mean 1.83 Å and 5 Co at a mean 2.42 Å", "Voronoi_volume_A3": 11.5}, "guest_to_neighbours_A": {"N": [2.15], "Co": [2.43, 2.48, 2.51, 2.55, 2.58, 2.98], "Si": [2.77, 2.97, 3.01, 3.1, 3.11]}, "guest_Voronoi_volume_A3": 13.2, "largest_move_of_the_host_A": 0.21, "guest_Bader_charge_e": 0.65, "segregation_energy_eV": -1.52}}, {"form": "in place of Si, 0.9 Å from the plane (the roomiest site)", "such_places_per_nm2": 0.87, "r²SCAN": {"site_without_the_guest": {"neighbours": "1 N at a mean 1.80 Å and 5 Co at a mean 2.46 Å", "Voronoi_volume_A3": 11.7}, "guest_to_neighbours_A": {"N": [2.18], "Co": [2.44, 2.47, 2.49, 2.52, 2.69, 3.02], "Si": [2.8, 2.81, 2.97, 3.09, 3.15]}, "guest_Voronoi_volume_A3": 13.3, "largest_move_of_the_host_A": 0.27, "guest_Bader_charge_e": 0.6, "segregation_energy_eV": -1.4}}, {"form": "in place of Si, 0.8 Å from the plane", "such_places_per_nm2": 0.87, "r²SCAN": {"site_without_the_guest": {"neighbours": "1 N at a mean 1.83 Å, 5 Co at a mean 2.45 Å and 3 Si at a mean 2.71 Å", "Voronoi_volume_A3": 10.8}, "guest_to_neighbours_A": {"N": [2.11, 2.57], "Co": [2.41, 2.44, 2.45, 2.6, 2.66], "Si": [2.69, 2.86, 2.91]}, "guest_Voronoi_volume_A3": 12.3, "largest_move_of_the_host_A": 0.19, "guest_Bader_charge_e": 0.87, "segregation_energy_eV": -1.11}}, {"form": "in place of Si, 1.7 Å from the plane", "such_places_per_nm2": 0.87, "r²SCAN": {"site_without_the_guest": {"neighbours": "6 Co at a mean 2.32 Å, 5 Si at a mean 2.71 Å and 3 N at a mean 3.19 Å", "Voronoi_volume_A3": 11.3}, "guest_to_neighbours_A": {"Co": [2.36, 2.36, 2.47, 2.51, 2.51, 2.66], "N": [2.62, 3.12], "Si": [2.78, 2.8, 2.86, 2.92, 2.99]}, "guest_Voronoi_volume_A3": 13.1, "largest_move_of_the_host_A": 0.36, "guest_Bader_charge_e": 0.48, "segregation_energy_eV": -1.04}}, {"form": "in place of Si, 0.8 Å from the plane", "such_places_per_nm2": 0.87, "r²SCAN": {"site_without_the_guest": {"neighbours": "1 N at a mean 1.82 Å and 5 Co at a mean 2.41 Å", "Voronoi_volume_A3": 10.6}, "guest_to_neighbours_A": {"N": [2.1, 2.54], "Co": [2.42, 2.44, 2.45, 2.53, 2.62], "Si": [2.74, 2.75, 2.89]}, "guest_Voronoi_volume_A3": 12.1, "largest_move_of_the_host_A": 0.23, "guest_Bader_charge_e": 0.93, "segregation_energy_eV": -0.9}}, {"form": "in place of Si, 1.8 Å from the plane", "such_places_per_nm2": 0.87, "r²SCAN": {"site_without_the_guest": {"neighbours": "6 Co at a mean 2.32 Å, 5 Si at a mean 2.69 Å and 3 N at a mean 3.18 Å", "Voronoi_volume_A3": 11.2}, "guest_to_neighbours_A": {"Co": [2.36, 2.37, 2.44, 2.52, 2.57, 2.62], "N": [2.66, 3.17, 3.19], "Si": [2.74, 2.83, 2.89, 2.91, 2.94]}, "guest_Voronoi_volume_A3": 13.1, "largest_move_of_the_host_A": 0.38, "guest_Bader_charge_e": 0.45, "segregation_energy_eV": -0.88}}, {"form": "in place of Si, 0.9 Å from the plane (the tightest site)", "such_places_per_nm2": 0.87, "r²SCAN": {"site_without_the_guest": {"neighbours": "1 N at a mean 1.81 Å and 5 Co at a mean 2.34 Å", "Voronoi_volume_A3": 10.5}, "guest_to_neighbours_A": {"N": [2.04], "Co": [2.42, 2.43, 2.48, 2.52, 2.57], "Si": [2.69, 2.73, 2.76]}, "guest_Voronoi_volume_A3": 12.4, "largest_move_of_the_host_A": 0.26, "guest_Bader_charge_e": 0.67, "segregation_energy_eV": -0.38}}], "lowest_form": {"segregation_energy_eV": {"r²SCAN": -1.52, "PBEsol": -1.42, "RPBE": -1.49}, "agreement": "The methods agree on the sign. In r²SCAN, PBEsol and RPBE the interface binds the guest. They span 0.10 eV, or 7% of the largest."}, "cohesion": {"method": "The cell is parted between its two materials by 13 Å of vacuum, with a dipole correction, and relaxed. The change in the work of separation is the guest's energy on the faces less that in its lowest form at the interface (Rice and Wang's measure), so a positive one strengthens it and a negative one embrittles it. This is ideal brittle parting, with no plasticity, and it matters only as far as the guest gathers there. r²SCAN relaxed 4 forms on the faces, all but one from the potential. The two materials stay joined at the cell's second interface.", "lab_check": "This sort missed its lab check, of the sign of a guest's effect on adhesion. With the guest in the lowest form that counted on either face, r²SCAN (in some cases r²SCAN+rVV10) had the right sign in 12 of 13 cases where it lowers a measured adhesion, and in 6 of 11 where it raises one (3 of 11 before we found values on oxides' faces unsound, and stopped counting them). With the guest kept on the wire's face those were 9 of 13 and 9 of 11. Most of the measurements are loose, and a bare face can be far more reactive than a real one.", "doubts": ["Some of these results are doubtful; see the notes after them."], "with_the_guest_on_the_face_of_the_wire": {"form": "in place of Si, 0.6 Å beyond the outermost plane of the face of CoSi", "r²SCAN": {"site_without_the_guest": {"neighbours": "5 Co at a mean 2.35 Å and 3 Si at a mean 2.65 Å"}, "guest_off_that_site_A": 0.61, "guest_to_neighbours_A": {"Co": [2.54, 2.55, 2.6, 2.7, 2.85], "Si": [2.89, 2.97, 3.13]}, "largest_move_of_the_host_A": 0.13, "guest_Bader_charge_e": 0.1, "change_in_work_function_eV": -0.08, "segregation_energy_eV": -3.09}, "change_in_work_of_separation_eV_per_guest": {"r²SCAN": -1.57, "PBEsol": -1.43, "RPBE": -1.32}, "at_this_coverage": {"r²SCAN": {"J_m2": -0.22, "percent_of_the_clean_work": -13.1}}, "agreement": "The methods agree on the sign. In r²SCAN, PBEsol and RPBE it lowers the work of separation of the interface. They span 0.25 eV, or 16% of the largest."}, "with_the_guest_on_the_face_of_the_other_material": {"form": "1.4 Å beyond the outermost plane of the face of TiN, with one Si site left empty on the other face", "r²SCAN": {"site_without_the_guest": {"neighbours": "5 Co at a mean 2.35 Å and 3 Si at a mean 2.65 Å"}, "guest_to_neighbours_A": {"N": [2.08, 2.08, 2.09]}, "largest_move_of_the_host_A": 0.24, "guest_Bader_charge_e": 1.74, "change_in_work_function_eV": -1.43, "segregation_energy_eV": -2.12}, "change_in_work_of_separation_eV_per_guest": {"r²SCAN": -0.6, "PBEsol": -0.34, "RPBE": -0.01}, "at_this_coverage": {"r²SCAN": {"J_m2": -0.08, "percent_of_the_clean_work": -5.0}}, "agreement": "In r²SCAN and PBEsol it lowers the work of this parting, which isn't the easiest. In RPBE the value is within 0.05 eV of zero. They span 0.59 eV, or 98% of the largest."}, "notes_on_the_results": {"doubts": ["In r²SCAN and RPBE, on the faces, the cell without the guest is magnetic, which may be an artefact."]}}, "structure": {"about": "The lowest form at the interface, relaxed in r²SCAN, in Å, from the guest outwards. The interface is normal to z.", "cell": [[8.764, 0.0, 0.0], [-4.382, 13.147, 0.0], [0.747, -0.185, 22.295]], "atoms": "Sb 0.00 0.00 0.00; N 0.33 0.30 2.11; Co -2.41 0.09 0.26; Co -0.80 2.25 -0.65; Co 2.49 0.08 0.32; Co 1.34 -1.30 -1.73; Co -0.91 -2.42 0.00; Si 1.58 2.27 0.20; Si 1.59 -2.49 0.34; Co 0.13 0.88 -2.85; Si -2.13 0.86 -1.94; Si -0.76 -1.37 -2.67; Si 2.24 0.83 -1.98; N -1.06 -2.25 1.99; N -2.56 0.39 2.06; Ti -1.11 1.35 2.97; Ti 0.33 -1.38 3.16; N 1.74 -2.24 2.05; Ti 1.82 1.23 2.96; Co -2.95 -1.36 -1.84; N -1.13 3.07 1.91; N 3.28 0.33 2.01; N 1.76 3.03 1.80; Co 1.42 3.13 -1.94; Si -3.27 2.26 0.35; Si -3.25 -2.38 0.36; Ti -2.53 -1.32 2.98; Si -0.74 3.01 -2.80; Co 3.55 -2.26 -0.80; Co 3.58 2.24 -0.86; Si -4.36 0.08 -0.69; Si 0.07 4.41 -0.66; Co 0.13 -3.45 -2.84; Si -2.03 -3.57 -1.83; N -1.12 -0.52 4.35; Co -2.06 -0.03 -4.09; Si 0.04 -4.61 0.27; Ti 3.29 -1.35 2.96; Si 2.22 -3.59 -1.95; Co -2.00 4.22 0.41; Co -2.97 3.09 -1.96; N 1.83 -0.52 4.32; Co 2.30 -0.02 -4.12; N 0.35 2.15 4.24; Si 3.64 -1.33 -2.80; Si 1.44 -2.14 -4.12; Ti 0.31 3.94 2.97; Si 1.44 2.22 -4.18; Si 0.07 0.03 -4.97; Ti -1.14 -3.94 2.96; Co 2.49 4.46 0.37; Co -4.25 0.90 -2.89; Ti -4.04 1.21 3.08; Co -2.30 -4.69 0.25; Co 2.42 -4.65 0.23; N -3.98 2.85 1.92; N 0.31 -4.92 2.02; Ti 1.82 -4.03 2.99; N 0.34 -3.16 4.36; N -2.56 2.13 4.29; Si -2.91 -2.15 -4.12; Co -0.79 -2.18 -5.00; Ti 0.37 0.40 5.50; Ti -2.58 3.89 2.98; Co -0.79 2.17 -5.05; Si -2.93 2.21 -4.19; N 4.80 -2.28 1.98; N 3.26 2.10 4.28; N -2.58 -4.89 2.08; N -2.56 -3.13 4.34; N -4.04 -0.54 4.32; Si -2.12 5.18 -2.02; Co 0.16 5.26 -2.90; Si 2.29 5.25 -1.96; Ti -2.57 0.37 5.51; Ti -1.13 -2.28 5.56; N 0.41 5.80 1.96; N 3.24 -4.84 1.98; Co 1.40 -5.69 -1.93; Si -4.25 4.43 -0.64; N 3.26 -3.13 4.32; Si 4.43 -4.41 -0.65; Ti 1.83 -2.28 5.58; Co -2.05 -4.38 -4.09; Ti -1.10 3.00 5.48; Si -0.72 -5.68 -2.75; Co -2.06 4.35 -4.15; Co 4.56 -3.48 -2.84; Co 2.32 -4.38 -4.11; Ti 3.26 0.31 5.55; N -2.58 5.62 1.82; Co 2.31 4.37 -4.14; Si 1.16 6.35 0.39; Ti 1.81 3.02 5.43; N -1.12 4.78 4.23; Co 3.58 -2.19 -5.01; Co 1.40 -1.27 -6.29; Si 0.08 -4.33 -4.96; Co -0.80 6.48 -0.85; Si -4.32 0.03 -4.99; Si -5.10 3.07 -2.88; N 1.82 4.73 4.26; Si 0.08 4.40 -5.01; Si -2.12 0.86 -6.34; Si 2.24 0.87 -6.38; N 0.38 -1.39 6.74; Ti 4.72 -4.02 3.05; N -1.11 1.28 6.71; Si -2.86 6.40 0.21; N 1.81 1.24 6.69; Co -2.98 -1.28 -6.27; Co 1.39 3.08 -6.33; Ti -5.46 3.86 2.89; N -1.10 -5.78 4.33; Si -0.74 -1.31 -7.15; Co 0.12 0.93 -7.25; Si 3.66 -5.72 -2.85; Co -4.23 5.30 -2.87; N -2.59 -1.39 6.76; Ti 0.34 -4.89 5.53; N 1.78 -5.77 4.28; Ti -4.03 2.99 5.48; Ti 1.84 6.55 3.11; Si -2.11 -3.52 -6.31; N -4.05 4.72 4.25; Co -5.18 2.18 -5.06; Si 2.26 -3.50 -6.31; Ti 4.73 -2.28 5.56; Co -3.00 3.08 -6.33; N 3.27 -1.41 6.81; N 0.36 3.87 6.67; Ti -2.56 -4.87 5.53; Si -0.73 3.04 -7.21; Ti 0.34 5.65 5.47; Si 1.46 -6.53 -4.17; Ti 3.29 -6.56 2.97; N -4.02 1.23 6.72; Si -4.31 4.42 -5.01; N -1.12 -3.99 6.79; Co 0.12 -3.45 -7.17; Si 4.47 -4.34 -4.97; Ti -1.10 -0.48 7.91; Ti 3.24 -4.90 5.53; N -5.55 5.55 1.94; N 1.80 -4.05 6.79; Si 3.63 -1.32 -7.16; N -2.58 3.87 6.70; Ti -4.10 6.47 3.00; Ti -2.57 5.63 5.46; Ti 0.40 2.06 8.01; Co -0.79 6.56 -5.04; Co -5.09 6.53 -0.69; Co 5.80 -5.72 -1.97; N 3.26 3.88 6.68; Ti 1.83 -0.62 8.18; Co -4.28 0.92 -7.23; Si -2.11 5.23 -6.36; Si 2.27 5.23 -6.36; Co 1.39 -5.66 -6.29; N 4.72 -5.75 4.31; Ti 0.35 -3.18 8.05; Ti -2.54 2.10 8.05; Co -2.06 0.01 -8.46; Ti 3.24 2.12 7.88; Co 2.31 0.01 -8.49; Si 1.43 -2.10 -8.55; Co 0.14 5.27 -7.24; N 0.35 0.36 8.95; Ti -2.54 -3.11 8.13; Si 1.41 2.24 -8.73; Co 4.50 -3.47 -7.18; N 4.74 -4.00 6.75; Si -0.74 -5.72 -7.15; Si -2.92 -2.16 -8.44; Ti 3.25 -3.21 8.06; Si -2.93 2.22 -8.53; Ti -1.12 4.75 7.96; N -2.53 0.40 9.00; Ti 4.75 -0.48 8.06; Si -5.15 3.03 -7.21; N -1.13 6.48 6.70; N -1.04 -2.11 9.09; Si 0.09 0.05 -9.41; Ti 1.78 4.68 8.05; N 1.83 6.50 6.70; N -1.04 3.01 9.03; Ti -5.50 5.59 5.53; N 1.81 -2.34 9.17; Co -0.77 -2.16 -9.38; N 1.85 2.98 9.03; N 3.30 0.48 9.10; Si 5.85 -6.53 -4.17; Co -2.05 -4.39 -8.44; Co -2.03 4.37 -8.47; Co -5.17 6.57 -5.02; Co 2.33 -4.36 -8.42; Co 2.30 4.33 -8.48; Co -0.79 2.25 -9.51; Si 3.66 -5.72 -7.15; Co -4.27 5.27 -7.21; Ti -1.19 -5.73 8.04; Ti 1.84 -5.85 8.02; Ti -4.01 4.76 8.02; N -4.05 6.50 6.73; Si 0.05 -4.28 -9.30; Co 5.79 -5.67 -6.30; N -4.08 2.98 8.96; Co 3.59 -2.23 -9.39; Si -4.37 0.10 -9.38; N 0.34 -4.90 9.20; Si 0.15 4.45 -9.48; N 0.34 5.61 8.93; N 4.69 -2.30 9.23; Co 0.62 0.62 10.73; Si -0.34 -1.53 10.66; Ti 4.75 -5.82 7.89; Si 1.46 6.58 -8.56; N 3.33 -5.07 9.05; N -2.60 5.58 9.03; Co 1.42 -1.28 -10.77; Si -2.19 0.82 -10.69; Co -3.03 -1.31 -10.45; Si -0.32 3.11 10.64; Si -2.93 6.61 -8.46; Co -3.42 0.64 10.63; Si 4.46 -4.34 -9.34; Co 0.90 -3.53 10.63; Si -4.38 4.48 -9.38; Co -5.33 2.14 -9.71; Si 2.94 0.67 10.88; Co -3.06 3.14 -10.52; Si -2.09 -3.52 -10.66; Si 2.24 -3.51 -10.64; Co -0.79 6.62 -9.34; Co 2.02 3.03 11.02; Si 4.44 -1.50 10.80; Si -4.31 3.17 10.67; Co 1.37 -5.59 -10.45; N 6.13 -4.82 9.08; N -5.53 5.65 9.00; Co 0.63 5.38 10.76; Si -2.17 5.29 -10.65; Si 0.05 -5.69 10.79; Co 5.40 -3.71 10.64; Co -3.44 5.35 10.77; Co -5.20 6.58 -9.38; Si 4.10 -5.64 10.62; Si -5.82 5.31 10.74; Co 5.83 -5.63 -10.61"}, "notes_on_the_results": {"doubts": ["r²SCAN gives CoSi moments here that are probably that functional's error, and which have moved its values at such interfaces by up to about 30%. So the other methods are the better guide.", "In r²SCAN, at the interface, the final single point has forces of up to 0.35 eV/Å, so the form may lie somewhat lower.", "In r²SCAN and RPBE, at the interface, the cell without the guest is magnetic, which may be an artefact."]}, "run_times": ["relaxations with the learned potential PET-MAD, which propose the guest's sites, 3 runs (128 to 249 atoms): 85 to 501 s each on 16 vCPUs (AMD EPYC, Intel Xeon).", "r²SCAN relaxation, 2 runs (128 atoms): 131 to 231 s each on 8 vCPUs (AMD EPYC).", "r²SCAN single point, with a search for lower electronic states, in the DFT code, 3 runs (128 to 249 atoms): 32 to 436 s each on one H200.", "r²SCAN single point, with a search for lower electronic states, in the DFT code (128 atoms): 546 s on 16 vCPUs (AMD EPYC).", "PBEsol stresses of the perfect crystal, for its lattice, in the DFT code (8 atoms): 11 s on 16 vCPUs (AMD EPYC).", "PBEsol single point, with a search for lower electronic states, in the DFT code (128 atoms): 305 s on 16 vCPUs (AMD EPYC).", "PBEsol single point, with a search for lower electronic states, in the DFT code, 3 runs (128 to 249 atoms): 21 to 63 s each on one H200.", "RPBE stresses of the perfect crystal, for its lattice, in the DFT code (8 atoms): 11 s on 16 vCPUs (AMD EPYC).", "RPBE single point, with a search for lower electronic states, in the DFT code (128 atoms): 354 s on 16 vCPUs (AMD EPYC).", "RPBE single point, with a search for lower electronic states, in the DFT code, 6 runs (128 to 249 atoms): 24 to 195 s each on one H100.", "r²SCAN relaxation (249 atoms): 18 s on one H200.", "r²SCAN relaxation, 8 runs (249 atoms): 228 to 637 s each on 16 vCPUs (AMD EPYC, AMD EPYC 9755).", "r²SCAN single point, with a search for lower electronic states, in the DFT code, 7 runs (249 atoms): 1,308 to 4,422 s each on 32 vCPUs (AMD EPYC, Intel Xeon).", "PBEsol single point, with a search for lower electronic states, in the DFT code, 4 runs (249 atoms): 33 to 98 s each on one H100.", "r²SCAN relaxation, 5 runs (249 atoms): 42 to 61 s each on one H100.", "r²SCAN relaxation, in which at least one calculation stopped for want of memory, 4 runs: 445 to 895 s each on 16 vCPUs (AMD EPYC, AMD EPYC 9755).", "r²SCAN relaxation (249 atoms): 955 s on 32 vCPUs (AMD EPYC).", "r²SCAN single point, with a search for lower electronic states, in the DFT code, 3 runs (249 atoms): 161 to 194 s each on one H100.", "RPBE single point, with a search for lower electronic states, in the DFT code (249 atoms): 125 s on one H200."]}